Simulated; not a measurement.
{"formula": "Sr2CrTaO6", "space_group": "Fm-3m", "property": "phonon spectrum", "method": {"name": "harmonic phonons by finite displacements in r²SCAN+U", "program": "Our DFT code for the forces and phonopy 4.13 for the interpolation, with our own scripts for the force constants and sums", "known_error": "In our tests of r²SCAN, 11 of 136 crystals with a measured structure had an imaginary mode, and in 7 crystals whose lowest mode was at 20i to 73i cm⁻¹, VASP's lay within 9 cm⁻¹ of it."}, "notes": ["The force constants are from frozen waves at 4 distinct wavevectors, on a superlattice that is at least 11 Å across.", "Its magnetic state has less symmetry than its space group, as has any distortion that comes with it, which can split modes, and where it makes two kinds of one named point, the softer is listed.", "The LO–TO splitting is from Born charges and ε∞ found by perturbation theory in our DFT code with PBEsol+U, on the crystal as relaxed in PBEsol+U, with a U of 2.8 eV on Cr, so the longitudinal modes and the highest frequency are less sure than the rest.", "The zone's boundary is listed only where a wave doubles the cell.", "The dispersion's lines are in the reciprocal axes of the conventional cell, and run from Γ up to the wave that doubles the primitive cell. A point with * is interpolated, which is least sure for the lowest branches, and can make a real mode imaginary. At ζ = 0 the longitudinal modes have their shift for that direction. The moments make some equivalent directions unlike. Each line is only one of those, and its indices don't say which.", "A negative frequency is an imaginary one.", "The values leave out spin–orbit coupling.", "The remaining notes are on the crystal's structure and ground state.", "In our tests on oxides, the gap in r²SCAN with a U missed measured ones by 0.5 eV on average, and was about as often too wide as too narrow.", "r²SCAN+U can choose the wrong magnetic order, or give one to a crystal that really has none."], "caution": "Some of these results are doubtful; see the notes after them.", "values": {"has_imaginary_modes": true, "most_imaginary_frequency_cm-1": -92, "most_imaginary_at": "Γ", "highest_frequency_cm-1": 869, "optical_frequencies_at_gamma_cm-1": [-92, -90, -90, 124, 124, 124, 127, 127, 127, 268, 268, 272, 279, 279, 280, 372, 372, 373, 426, 428, 428, 601, 601, 601, 657, 659, 869], "frequencies_at_zone_boundary_cm-1": {"X": [-59, 92, 92, 100, 101, 101, 141, 141, 156, 174, 242, 242, 267, 278, 278, 299, 310, 310, 338, 338, 413, 413, 452, 481, 581, 589, 589, 663, 796, 848], "L": [90, 90, 100, 112, 112, 130, 146, 146, 164, 166, 184, 191, 191, 259, 260, 301, 344, 346, 355, 356, 406, 407, 437, 470, 616, 617, 652, 654, 804, 853]}, "dispersion_cm-1": {"(ζ, 0, 0)": {"ζ = 0": [-92, -90, -90, 0, 0, 0, 124, 125, 127, 127, 127, 152, 268, 269, 272, 279, 280, 333, 372, 373, 426, 428, 428, 438, 601, 601, 657, 659, 760, 869], "ζ = 1/2*": [-75, 76, 76, 114, 114, 114, 126, 131, 131, 141, 143, 170, 275, 277, 283, 287, 296, 298, 358, 358, 424, 426, 440, 455, 600, 601, 628, 667, 789, 861], "ζ = 1": [-54, 92, 92, 100, 101, 101, 141, 141, 156, 174, 242, 243, 268, 275, 278, 296, 315, 315, 337, 338, 412, 413, 454, 481, 581, 590, 590, 665, 798, 847]}, "(ζ, ζ, 0)": {"ζ = 0": [-92, -90, -90, 0, 0, 0, 124, 125, 127, 127, 127, 152, 268, 269, 272, 279, 280, 333, 372, 373, 426, 428, 428, 438, 601, 601, 657, 659, 760, 869], "ζ = 1/2*": [87, 90, 101, 112, 113, 138, 143, 145, 149, 155, 168, 176, 225, 274, 288, 290, 307, 345, 350, 380, 392, 401, 460, 461, 601, 611, 647, 647, 800, 854], "ζ = 1": [-59, 92, 92, 100, 101, 101, 141, 141, 156, 174, 242, 242, 267, 278, 278, 299, 310, 310, 338, 338, 413, 413, 452, 481, 581, 589, 589, 663, 796, 848]}, "(ζ, ζ, ζ)": {"ζ = 0": [-92, -90, -90, 0, 0, 0, 124, 125, 127, 127, 127, 152, 268, 269, 272, 279, 280, 333, 372, 373, 426, 428, 428, 438, 601, 601, 657, 659, 760, 869], "ζ = 1/4*": [66, 67, 73, 82, 83, 111, 118, 121, 121, 138, 138, 151, 249, 270, 272, 302, 304, 320, 366, 367, 420, 421, 430, 457, 607, 608, 656, 658, 779, 865], "ζ = 1/2": [90, 90, 100, 112, 112, 130, 146, 146, 164, 166, 184, 191, 191, 259, 260, 301, 344, 346, 355, 356, 406, 407, 437, 470, 616, 617, 652, 654, 804, 853]}}, "density_of_states": {"bin_width_cm-1": 50, "percent_of_modes": [1, 9, 17, 10, 5, 9, 10, 8, 6, 5, 0, 3, 7, 4, 0, 2, 3, 2], "percent_imaginary": 0.8}, "mean_frequency_cm-1": null, "zero_point_energy_meV_per_atom": null, "vibrational_entropy_J_per_K_mol_atoms": null, "isochoric_heat_capacity_J_per_K_mol_atoms": null}, "structure": {"cell": {"a": 7.895}, "sites": [["Sr", "8c", 0.25, 0.25, 0.25], ["Cr", "4a", 0, 0, 0], ["Ta", "4b", 0.5, 0.5, 0.5], ["O", "24e", 0.25, 0, 0]], "relaxed_in": "r²SCAN+U (U = 1 eV on Cr)", "starting_structure": "a calculated one from the Materials Project"}, "ground_state": {"method": "r²SCAN+U", "program": "our DFT code", "energy_above_hull_meV_per_atom": 0, "magnetic_order": "antiferromagnetic"}, "notes_on_the_results": {"notes": ["There are imaginary modes at 3 of the 4 wavevectors that were calculated. The lowest calculated mode is 92i cm⁻¹ at Γ. It has 100% of its kinetic energy on O. O moves furthest. So the crystal would distort at 0 K, unless zero-point motion prevents it. Heat can make such a structure stable, which harmonic phonons can't show.", "The optical frequencies at Γ are without the shift of the longitudinal modes, which takes none above the highest.", "The sums over the modes don't count as values, since they need every mode to be real. With every imaginary mode, which is 0.8% of all, taken as a real one of the same size, the sums over the zone give a mean frequency of 329 cm⁻¹, a zero-point energy of 61.1 meV per atom, and at 298 K an entropy of 22.5 and a heat capacity of 19.7 J/(K·mol of atoms). The lowest gap in the spectrum runs from 481 to 581 cm⁻¹.", "The forces are those of its calculated antiferromagnetic order at 0 K."]}, "run_times": {"this_property": ["Our DFT code, r²SCAN+U single point (20 atoms, 64 k-points, spin-polarised): 22 s on 4 vCPUs (AMD EPYC).", "Our DFT code, r²SCAN+U single point, 29 runs (spin-polarised): from 11 s (20 atoms, 64 k-points) to 32 s (40 atoms, 32 k-points) on 16 vCPUs (AMD EPYC), summing to 11 min.", "Our DFT code, PBEsol+U single point, 2 runs (20 atoms, spin-polarised): 9 s (36 k-points) and 14 s (150 k-points) on 4 vCPUs (AMD EPYC).", "Our DFT code, PBEsol+U relaxation (20 atoms, 36 k-points, spin-polarised, 5 steps): 13 s on 4 vCPUs (AMD EPYC).", "Our DFT code, PBEsol+U single point with band energies (20 atoms, 150 k-points, bands at 50 k-points, spin-polarised): 13 s on 16 vCPUs (AMD EPYC).", "Our DFT code, PBEsol+U single point with band energies (20 atoms, 150 k-points, bands at 16 k-points, spin-polarised): 18 s on 4 vCPUs (AMD EPYC).", "Our DFT code, PBEsol+U DFPT permittivity and Born charges with their ground state (20 atoms, 64 k-points, 240-point k-mesh for the field's response in a reduced basis, spin-polarised): 5.5 min on 16 vCPUs (AMD EPYC).", "phonopy, phonon spectrum and thermal properties from given force constants (10 atoms): 3 s on 4 vCPUs (AMD EPYC).", "phonopy, phonon density of states from given force constants (10 atoms): 2 s on 4 vCPUs (AMD EPYC).", "phonopy, phonon dispersion from given force constants (10 atoms): 1 s on 4 vCPUs (AMD EPYC).", "Together these used 4.5 vCPU-hours."]}}